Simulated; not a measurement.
{"step": "Si–F → bare Si + F in a nearby bond", "site": "a dangling bond on Si, backed by two Si and one O", "place": "0.5 Å into the Si from interface 4, the lower (001) face of Si under SiO₂", "stack": "HfO₂/SiO₂ on Si(001)", "series": ["F that leaves one passivated site, to end in a nearby bond (at H114, a dangling bond on Si, backed by two Si and one O) in a stack of HfO₂/SiO₂ on Si(001), by the charge", "X–F → bare X + F in a nearby bond (X is the site's own atom), at the dangling bond that H114 leaves in a stack of HfO₂/SiO₂ on Si(001), and in stacks of the same bonding, by the channel's share of Ge"], "model": "The clean cell has 289 atoms and is 10.9 × 10.9 Å in the plane. It repeats 16 Å of Si, 6 Å of amorphous SiO₂, 10 Å of amorphous HfO₂ and 6 Å of amorphous SiO₂, with no vacuum. The cell is a periodic stack of 16 Å of Si(001), at its own r²SCAN lattice in the plane, and 10 Å of amorphous HfO₂, of about 9.5 g/cm³, with 6 Å of amorphous SiO₂ between them on each side. The channel's two faces have 24 Si–O and 4 Si–H bonds, and 2 Si–Si between their own atoms. The film has just enough oxygen to close every shell. The learned potentials NEP89 and PET-MAD melted the film and cooled it over about 160 ps, with restraints that kept the faces' chosen bonds, the layers and a small dipole, and kept it from crystallising. It was chosen from several such quenches for a clean gap and a weak field in the channel, in r²SCAN. r²SCAN made and undid 24 defects in it, to let it settle, and relaxed its atoms and its period. A real interface has many local structures, and this is only one model.", "method": "Plane-wave PAW DFT in our DFT code, with waves that fade out about a cutoff of 510 eV and end at 561, the one k-point (¼, ¼, ¼) and 0.01 eV of Gaussian smearing. A model of springs sketched routes for this step, with its possible partners and the sides from which they meet. A learned potential followed those, and proposed 4 routes. The meta-GGA r²SCAN took a single point at each one's top, and relaxed the ends of the lowest 2, with all atoms free in a fixed lattice. It ran a climbing-image nudged elastic band of five inner images on 1 of them. The screened hybrid HSE06 then relaxed that route's ends and band again. The values in the double range-separated hybrid HISS are single points on HSE06's structures. The values in the GGA RPBE are single points on r²SCAN's structures. The periodic images of each stage's fitted dipole are removed by this study's own model of layered dielectrics. Every functional's start, top and end were solved with a search for lower electronic states. This is one step at one site of one model, and another mechanism can be lower. The energies have no vibrations, tunnelling or temperature.", "known_errors": "Against 10 measured activation energies of H₂'s reaction with dangling bonds and of the H's loss, with zero-point terms, HSE06 was 0.35 eV off on average (16% of their size). That missed our marks, but beat predicting no change between like cases. The others' mean misses were: HISS 0.36 eV (17%), r²SCAN 0.39 eV (18%). At the Si and Ge of a channel, its barriers counted from H₂ in the gas were on average 0.33 eV too low (21%), and its energies to free an H atom 0.48 eV too high (18%). Some of the measured barriers count from H₂ dissolved in the oxide, which could move that first error by 0.1 eV (6%) either way. Those are all in Si, SiGe, SiC or SiO₂, and no other material's, passivant's or step's energy was checked. In 162 cases drawn at random, a wider search from another seed found a top over 0.1 eV lower in r²SCAN for 11, by up to 1.05 eV (65% of its barrier). In 124 cases, VASP's r²SCAN barrier on the same structures differed by 0.01 eV on average (0.9%). A site alone was relaxed once from the clean stack's structure, with no search for lower forms. ", "notes": ["In HSE06 and r²SCAN F290 ends on Si1 alone, and not midway in a bond."], "conventions": "The reaction energy is the end's less the start's. Each is this route's own local minimum, with the reactants or the products side by side, and their lowest form can lie well under it. Atoms keep their numbers in the clean stack, but for added ones and the site's own H, which follow those, and z runs across the layers. Each near atom is given in one periodic image, so a bond may cross the cell's edge. An IAO charge is an atom's charge in our DFT code's intrinsic atomic orbitals.", "bonds_in_HSE06": {"broken": ["Si4–F290"], "formed": ["Si1–F290"]}, "barrier_eV": {"HSE06": 2.76, "HISS": 2.96, "r²SCAN": 2.68, "RPBE": 2.54}, "reverse_barrier_eV": {"HSE06": 0.76, "HISS": 0.8, "r²SCAN": 0.76, "RPBE": 0.48}, "reaction_energy_eV": {"HSE06": 2.0, "HISS": 2.15, "r²SCAN": 1.92, "RPBE": 2.06}, "agreement_of_the_functionals": {"spread_of_the_barrier": "0.42 eV, or 15% of HSE06's barrier", "all_give_the_reaction_energy_one_sign": true}, "paths": {"HSE06": {"distance_along_it_angstrom": [0.0, 0.79, 1.7, 2.55, 3.4, 4.75, 5.33], "uncorrected_energy_eV": [0.0, 0.19, 1.09, 2.76, 2.25, 2.02, 2.0], "lengths_angstrom": {"Si1–Si10": [2.4, 2.4, 2.42, 2.39, 2.46, 2.62, 2.64], "Si1–F290": [4.33, 3.78, 2.91, 1.94, 1.66, 1.62, 1.62], "Si4–F290": [1.6, 1.6, 1.63, 2.24, 3.06, 3.33, 3.4], "Si10–F290": [3.3, 3.13, 2.84, 2.68, 2.77, 2.76, 2.77]}}, "r²SCAN": {"distance_along_it_angstrom": [0.0, 0.88, 1.73, 2.58, 3.39, 4.72, 5.29], "uncorrected_energy_eV": [0.0, 0.23, 1.05, 2.68, 2.17, 1.94, 1.92], "lengths_angstrom": {"Si1–Si10": [2.4, 2.4, 2.42, 2.39, 2.46, 2.61, 2.64], "Si1–F290": [4.34, 3.72, 2.93, 1.95, 1.67, 1.63, 1.63], "Si4–F290": [1.6, 1.6, 1.64, 2.24, 3.04, 3.32, 3.39], "Si10–F290": [3.3, 3.11, 2.85, 2.69, 2.78, 2.77, 2.78]}}}, "rates": {"about": "Estimates as (kT/h) exp(−barrier/kT), with any zero-point term above, and with no entropy or tunnelling. They are for atoms that already lie as at that end, so the supply of a reactant isn't in them. A barrier under 0.15 eV has none, nor has a path with no top between its ends, or an end that is held or that lies over a dip. The isotope ratio is from the harmonic partition functions of the modes above. An error of 0.1 eV is a factor of 18 at 125 °C, and of 6 at 400 °C.", "forward at 125 °C": {"log10_per_second": {"HSE06": -22.0, "HISS": -24.5, "r²SCAN": -21.0, "RPBE": -19.2}, "spread_in_decades": 5.3}, "forward at 400 °C": {"log10_per_second": {"HSE06": -7.5, "HISS": -9.0, "r²SCAN": -6.9, "RPBE": -5.9}, "spread_in_decades": 3.1}, "reverse at 125 °C": {"log10_per_second": {"HSE06": 3.3, "HISS": 2.8, "r²SCAN": 3.3, "RPBE": 6.8}, "spread_in_decades": 4.0}, "reverse at 400 °C": {"log10_per_second": {"HSE06": 7.5, "HISS": 7.2, "r²SCAN": 7.5, "RPBE": 9.6}, "spread_in_decades": 2.4}}, "electrons_in_HSE06": {"gap of Si, eV": 1.13, "start": {"iao_charges": {"F290": -0.54, "Si4": 1.15, "Si1": 1.06, "Si10": -0.17}}, "top": {"iao_charges": {"F290": -0.57, "Si4": 0.94, "Si1": 1.23, "Si10": -0.14}, "localised orbitals over the valence edge of Si": [{"eV": 1.35, "spin": "both", "filling": 0.0, "largest_shares": {"Si4": 0.3, "Si15": 0.08, "Si20": 0.05, "F290": 0.05}}]}, "end": {"iao_charges": {"F290": -0.55, "Si4": 0.8, "Si1": 1.37, "Si10": -0.21}, "localised orbitals over the valence edge of Si": [{"eV": 1.29, "spin": "both", "filling": 0.0, "largest_shares": {"Si4": 0.2, "Si19": 0.04, "Si25": 0.04, "Si15": 0.04}}]}}, "ends_in_HSE06": {"start": [{"atom": "F290", "bonds_angstrom": {"Si4": 1.597}}, {"atom": "Si4", "bonds_angstrom": {"F290": 1.597, "O110": 1.619, "Si10": 2.332, "Si15": 2.344}, "bond_angles_degrees": [104.4, 104.5, 106.9, 111.4, 112.9, 115.6]}, {"atom": "Si1", "bonds_angstrom": {"O109": 1.627, "O111": 1.659, "Si9": 2.311, "Si10": 2.397}, "bond_angles_degrees": [96.2, 105.2, 106.1, 109.1, 109.1, 129.8]}, {"atom": "Si10", "bonds_angstrom": {"Si4": 2.332, "Si19": 2.364, "Si18": 2.386, "Si1": 2.397}, "bond_angles_degrees": [100.3, 102.3, 108.9, 109.4, 115.7, 120.1]}], "end": [{"atom": "F290", "bonds_angstrom": {"Si1": 1.62}}, {"atom": "Si4", "bonds_angstrom": {"O110": 1.609, "Si10": 2.252, "Si15": 2.304}, "bond_angles_degrees": [105.0, 116.3, 133.4]}, {"atom": "Si1", "bonds_angstrom": {"F290": 1.62, "O109": 1.648, "O111": 1.678, "Si9": 2.343}, "bond_angles_degrees": [92.0, 93.3, 104.3, 109.3, 112.3, 135.2]}, {"atom": "Si10", "bonds_angstrom": {"Si4": 2.252, "Si18": 2.325, "Si19": 2.381}, "bond_angles_degrees": [82.9, 103.5, 114.5]}]}, "near_atoms_in_HSE06_angstrom": {"start": {"F290": [1.84, -1.06, -0.22], "Si1": [-1.32, 1.6, 1.06], "Si4": [1.18, -1.65, 1.1], "O111": [-2.12, 1.49, -0.39], "O109": [-0.05, 2.59, 0.8], "Si10": [-0.09, -0.08, 2.26], "O110": [0.1, -2.77, 0.63], "O152": [2.23, 1.81, -1.78], "O194": [-0.5, 2.76, -1.96], "Si243": [-2.03, 2.19, -1.85], "O232": [-2.07, 1.02, -2.99], "Si2": [1.13, 3.71, 0.93], "Si18": [1.36, 1.24, 3.62], "Si3": [-0.92, -3.99, 1.02], "O115": [4.19, 1.04, -0.23], "Si9": [-2.81, 2.62, 2.5], "Si19": [-1.38, -1.5, 3.64], "O118": [-4.07, -1.44, -0.69], "Si185": [3.84, 1.48, -1.74], "Si15": [2.73, -2.84, 2.39], "Si8": [-4.33, -1.76, 0.91], "O199": [4.29, 0.31, -2.75], "Si17": [-1.35, 4.02, 3.71], "Si26": [0.02, 2.6, 5.02], "H116": [-4.14, 3.85, -0.07], "Si20": [1.43, -4.23, 3.77], "Si28": [0.0, -2.84, 5.02], "Si6": [-4.62, 3.44, 1.27], "Si25": [-2.65, -0.19, 5.13]}, "top, those over 0.1 Å from the start": {"F290": [0.0, 0.0, 0.0], "Si1": [-1.1, 1.32, 0.9], "Si4": [0.88, -1.52, 1.38], "O109": [0.03, 2.49, 0.79], "Si10": [-0.2, 0.0, 2.67], "O110": [0.01, -2.68, 0.71], "Si18": [1.42, 1.29, 3.76], "Si9": [-2.7, 2.49, 2.33], "Si19": [-1.48, -1.58, 3.8], "Si15": [2.73, -2.77, 2.29]}, "end, those over 0.1 Å from the start": {"F290": [-1.31, 0.03, 0.03], "Si1": [-1.4, 1.48, 0.75], "Si4": [1.02, -1.76, 1.74], "O111": [-2.35, 2.13, -0.48], "O109": [0.01, 2.31, 0.65], "Si10": [-0.1, 0.02, 2.53], "O110": [0.17, -2.81, 0.86], "O194": [-0.5, 2.89, -2.09], "Si243": [-2.09, 2.46, -2.01], "O232": [-2.1, 1.18, -3.02], "Si2": [1.09, 3.52, 0.91], "Si18": [1.5, 1.15, 3.78], "Si9": [-2.76, 2.43, 2.4], "Si19": [-1.31, -1.64, 3.73], "Si15": [2.83, -2.97, 2.5], "Si17": [-1.32, 3.83, 3.69], "Si26": [0.08, 2.51, 5.08], "H116": [-4.25, 3.83, -0.09], "Si20": [1.44, -4.41, 3.79], "Si28": [0.05, -3.0, 5.08], "Si25": [-2.61, -0.29, 5.16]}}, "run_times": ["r²SCAN relaxation in our DFT code (289 atoms): 156 s on 16 vCPUs (AMD EPYC).", "r²SCAN single point with a search for lower states in our DFT code, 5 runs (289 atoms): 184 to 420 s each on 32 vCPUs (AMD EPYC).", "sketches of the reaction's routes from a model of springs: 3 s on 2 vCPUs (AMD EPYC).", "searches for saddles and their ends with a learned potential, and not DFT (289 atoms): 46 s on one shared H100.", "r²SCAN single point in our DFT code, 4 runs (289 atoms): 64 to 75 s each on 16 vCPUs (AMD EPYC).", "r²SCAN relaxation of a reaction's end in our DFT code, 5 runs (289 atoms): 116 to 179 s each on 16 vCPUs (AMD EPYC).", "r²SCAN elastic band in our DFT code (289 atoms): 525 s on 32 vCPUs (AMD EPYC).", "HSE06 relaxation in our DFT code (289 atoms): 481 s on 32 vCPUs (AMD EPYC).", "HSE06 single point with a search for lower states in our DFT code (289 atoms): 74 s on one H100.", "HSE06 relaxation of a reaction's end in our DFT code (289 atoms): 234 s on 32 vCPUs (AMD EPYC).", "HSE06 relaxation of a reaction's end in our DFT code (289 atoms): 22 s on one H200.", "HSE06 elastic band in our DFT code (289 atoms): 117 s on one H200.", "HSE06 single point with a search for lower states in our DFT code, 4 runs (289 atoms): 70 to 77 s each on one H200.", "HSE06 relaxation of a reaction's end in our DFT code (289 atoms): 23 s on one H100.", "HISS single point with a search for lower states in our DFT code, 5 runs (289 atoms): 89 to 116 s each on one H200.", "RPBE single point with a search for lower states in our DFT code, 5 runs (289 atoms): 78 to 186 s each on 32 vCPUs (AMD EPYC, Intel Xeon)."]}